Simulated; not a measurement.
{"formula": "Ca4Y3ScSe8", "space_group": "R-3m", "property": "Bader charges", "method": {"name": "r²SCAN, with Bader's analysis of the density", "program": "our DFT code", "known_error": "In our tests on over 100 crystals, our DFT code's and VASP's mean charges of an element differed by 0.01 e in the median, and by about 0.3 e at most, in perchlorates, where our DFT code's match a calculation with all the electrons."}, "notes": ["A Bader charge is not an oxidation state: in a salt it's usually smaller, and in an alloy it also counts how the atoms share the space.", "Our own script averages the atoms' charges, and gives any maximum of the density on a bond between two like atoms of a non-metal or metalloid to those atoms.", "Electrons between the atoms, as in an electride, count as an atom's unless the density has a maximum there."], "values": {"mean_charges_e": {"Ca": 1.43, "Y": 1.77, "Sc": 1.61, "Se": -1.58}, "mean_basin_volumes_Å3": {"Ca": 13.7, "Y": 16.0, "Sc": 12.6, "Se": 34.2}}, "structure": {"cell": {"a": 8.147, "c": 20.302}, "sites": [["Ca", "3a", 0, 0, 0], ["Ca", "9e", 0.5, 0, 0], ["Y", "9d", 0.5, 0, 0.5], ["Sc", "3b", 0, 0, 0.5], ["Se", "6c", 0, 0, 0.249], ["Se", "18h", 0.1634, 0.8366, 0.5805]], "relaxed_in": "r²SCAN", "starting_structure": "a calculated one from the Alexandria database"}, "ground_state": {"method": "r²SCAN", "program": "our DFT code", "energy_above_hull_meV_per_atom": 30, "magnetic_order": "none"}, "run_times": {"this_property": ["Our DFT code, r²SCAN single point with Bader charges (16 atoms, 8×8×8 k-mesh): 29 s on 16 vCPUs (Intel Xeon)."]}}